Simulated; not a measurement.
{"formula": "BaSr2Fe2O6", "space_group": "I4/mmm", "property": "orbital make-up of the electronic states", "method": {"name": "r²SCAN+U (U = 2.5 eV on Fe), with Löwdin's projections of the states", "program": "our DFT code", "known_error": "In our tests on eleven compounds of Cr to Ni, VASP's U, which acts on other orbitals than our DFT code's, gave the d states 1 to 9 points more of the valence edge, in one made the lowest empty state another band's, and moved the d states' centre up by up to 0.4 eV and the anion's p down by up to 0.6 in the five where those were compared, while another choice of orbitals often changes a share by 10 to 60% of itself."}, "notes": ["Our DFT code projects the states on free atoms' orbitals, made orthogonal by Löwdin's method, and our own script averages over energy, so counts and shares are approximate.", "A shell's centre is the mean energy of the middle 80% of its filled states, over all its element's atoms, and its marks are the means around their 10% and 90% points. Its count includes its share of the bonds, so a formally empty shell has one too.", "What a shell has below the lowest energy that is counted, as in the 2s bands of N, O and F, is left out, so its count can be short.", "Energies are from the valence-band top, and states are counted down to −12 eV, or −17 for Ba 5p. A shell may have gaps between its marks, so its centre is a mean and needn't be a level. Weight in a distant band can pull a mark far out, and the centre too.", "The U lowers the filled states of the shell that it acts on and raises the empty ones, so these figures depend on its size.", "The shares of the highest filled and the lowest empty state are means over any states that are degenerate with them. Those within 0.3 eV can differ, since a flatter band nearby can outweigh that state.", "The rest of the states lies in shells that aren't named, such as most elements' outer s, or in no orbital, as between the atoms. Most metals' empty p shells aren't projected on, so their neighbours' counts and shares take in part of that weight.", "The empty d shells of Ba and Sr are projected on for the shares, and not for the counts.", "The d shells of Ba and Sr are wide enough to take in part of the neighbours' states, so their weight in the filled states can be too high.", "These states are calculated without spin–orbit coupling, which would split Ba 5p.", "The remaining notes are on the crystal's structure and ground state.", "In our tests on oxides, the gap in r²SCAN with a U missed measured ones by 0.5 eV on average, and was about as often too wide as too narrow.", "r²SCAN+U can choose the wrong magnetic order, or give one to a crystal that really has none."], "values": {"filled_shells": {"Ba 5p": {"electrons_per_atom": 5.9, "centre_eV": -10.85, "lower_mark_eV": -11.2, "upper_mark_eV": -9.3}, "Fe 3d": {"electrons_per_atom": 5.8, "centre_eV": -5.22, "lower_mark_eV": -6.3, "upper_mark_eV": -1.4}, "O 2p": {"electrons_per_atom": 5.3, "centre_eV": -2.1, "lower_mark_eV": -4.6, "upper_mark_eV": -0.6}}, "shares_within_0.3_eV_of_the_valence_band_top_percent": {"O 2p": 79, "Fe 3d": 17, "Sr 4d": 1, "Ba 5d": 1, "the rest": 3}, "shares_within_0.3_eV_of_the_conduction_band_bottom_percent": {"Ba 5d": 39, "Fe 3d": 38, "O 2p": 17, "Sr 4d": 2, "the rest": 5}, "shares_of_the_highest_filled_state_percent": {"O 2p": 76, "Fe 3d": 21, "the rest": 2}, "shares_of_the_lowest_empty_state_percent": {"Ba 5d": 41, "Fe 3d": 38, "O 2p": 14, "Sr 4d": 2, "the rest": 5}}, "structure": {"cell": {"a": 3.929, "c": 20.738}, "sites": [["Ba", "2a", 0, 0, 0], ["Sr", "4e", 0, 0, 0.1823], ["Fe", "4e", 0, 0, 0.3912], ["O", "4e", 0, 0, 0.3008], ["O", "8g", 0, 0.5, 0.0915]], "relaxed_in": "r²SCAN+U (U = 2.5 eV on Fe)", "starting_structure": "a calculated one from the Open Quantum Materials Database"}, "ground_state": {"method": "r²SCAN+U", "program": "our DFT code", "energy_above_hull_meV_per_atom": 29, "magnetic_order": "antiferromagnetic"}, "notes_on_the_results": {"notes": ["The highest energy at which Ba 5p holds most of the states is −10.39 eV, and the next band begins 3.80 eV above that."]}, "run_times": {"this_property": ["Our DFT code, r²SCAN+U single point with density of states, 2 runs (22 atoms, 5×5×5 k-mesh, 1,210-point k-mesh for the density of states, spin-polarised): 2.8 to 3.1 min each on 16 vCPUs.", "Of these, the runs added for the analysis of the shells (methods run: r²SCAN+U) used 44 vCPU-minutes.", "Of these, the runs added for the analysis of the band edges (methods run: r²SCAN+U) used 49 vCPU-minutes.", "A calculation may also rest on runs that weren't added for it."]}}